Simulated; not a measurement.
{"formula": "GaAl3P4", "space_group": "P-43m", "property": "Seebeck coefficient against doping and temperature", "of": {"carriers": "holes"}, "method": {"name": "Boltzmann equation at a constant relaxation time, on r²SCAN's bands with spin–orbit coupling", "program": "The DFT code and BoltzTraP2 26.3.1"}, "notes": ["BoltzTraP2 interpolated the bands from 151 k-points that symmetry leaves distinct, and misses further points near the edges by about 1 meV.", "Each mass is that of one parabolic band with as many holes and the same conductivity or Seebeck coefficient.", "While one sign of carrier conducts, the coefficient depends on how the relaxation time changes with energy, and not on its length. The second set of values has scattering in proportion to the density of states, which in doped crystals missed measurements by more, nearly always falling short, and sometimes had the wrong sign.", "Doping only moves the Fermi level in the static crystal's bands, which is crude at 10²¹ per cm³. Phonon drag and polarons are left out, and whether the crystal can be so doped or so heated isn't calculated.", "The remaining notes are on the crystal's structure and ground state.", "The gap in r²SCAN is typically 20 to 30% too narrow, by our tests."], "caution": "Some of these results are doubtful; see the notes after them.", "values": {"net_doping_per_cm3": [1e+18, 1e+19, 1e+20, 1e+21], "seebeck_coefficient_microvolt_per_K": {"300 K": [579, 383, 198, 60], "600 K": [675, 477, 282, 110], "900 K": [727, 529, 332, 150]}, "seebeck_coefficient_with_scattering_by_density_of_states_microvolt_per_K": {"300 K": [499, 306, 144, 41], "600 K": [616, 418, 230, 78], "900 K": [674, 476, 282, 110]}, "conductivity_over_relaxation_time_1e18_per_ohm_m_s": {"300 K": [0.044, 0.44, 4.4, 45], "600 K": [0.044, 0.44, 4.5, 44], "900 K": [0.044, 0.44, 4.4, 44]}, "undoped_seebeck_coefficient_microvolt_per_K": {"900 K": -91}, "undoped_seebeck_coefficient_with_scattering_by_density_of_states_microvolt_per_K": {"900 K": -538}, "undoped_conductivity_over_relaxation_time_1e18_per_ohm_m_s": {"900 K": 9.5e-05}, "undoped_carriers_of_each_sign_per_cm3": {"900 K": 1000000000000000.0}, "fermi_level_below_the_valence_band_top_eV": {"300 K": [-0.1, -0.04, 0.03, 0.19], "600 K": [-0.26, -0.14, -0.02, 0.18], "900 K": [-0.45, -0.27, -0.08, 0.16]}, "conductivity_mass_in_electron_masses": {"300 K": [0.65, 0.65, 0.64, 0.63], "600 K": [0.64, 0.63, 0.63, 0.64], "900 K": [0.64, 0.64, 0.64, 0.65]}, "seebeck_mass_in_electron_masses": {"300 K": [1.9, 2.0, 2.0, 2.0], "600 K": [2.0, 2.0, 2.0, 2.0], "900 K": [2.0, 2.0, 2.0, 2.0]}, "highest_power_factor_over_relaxation_time_1e10_W_per_m_K2_s": {"300 K": 20, "600 K": 55, "900 K": 98}, "doping_at_that_power_factor_per_cm3": {"300 K": 3e+20, "600 K": 7e+20, "900 K": 1e+21}, "seebeck_coefficient_at_that_power_factor_microvolt_per_K": {"300 K": 124, "600 K": 138, "900 K": 150}, "gap_of_these_bands_eV": 1.91}, "structure": {"cell": {"a": 5.474}, "sites": [["Ga", "1a", 0, 0, 0], ["Al", "3c", 0, 0.5, 0.5], ["P", "4e", 0.2502, 0.2502, 0.2502]], "relaxed_in": "r²SCAN", "starting_structure": "an ordered model of a disordered alloy, made by putting other elements into a structure from the Materials Project or the Crystallography Open Database and relaxing it with the learned potential PET-OMat"}, "ground_state": {"method": "r²SCAN", "program": "dft", "energy_above_hull_meV_per_atom": 3, "magnetic_order": "none"}, "notes_on_the_results": {"notes": ["The bands have a gap of 1.91 eV, against a gap of 1.94 eV without spin–orbit coupling.", "Within 0.3 eV of their top, the valence bands have maxima at Γ (one valley, shared by 2 bands) and at Γ (one valley, 0.06 eV lower).", "The undoped values hang on the gap, and the coefficient above all on the assumption that electrons and holes have the same relaxation time. At 900 K they hold only for a perfect crystal, since a real one's defects can outnumber so few carriers. At 900 K the coefficient can be tens of μV/K off, since the sums count no state over 18 kT from the Fermi level. At 300 and 600 K the gap is too wide for the sums to give them.", "The highest power factor is sought among the dopings of 10¹⁷ to 10²¹ per cm³ that give the coefficient the carriers' own sign, and leave the Fermi level within 0.5 eV of the gap. At 900 K it is still rising at one of those limits."], "on_the_method": {"known_error": "In our only tests with gaps over 1 eV in r²SCAN, on three oxides and TiCoSb, whose gaps reach 2.2 eV, it fell short of all 14 measured coefficients, typically by a third."}}, "run_times": {"this_property": ["r²SCAN+SOC single point with band energies, 4 runs (8 atoms, 54 k-points): from 7 s (bands at 7 k-points) to 84 s (bands at 77 k-points) on 4 vCPUs, summing to 2.0 min.", "BoltzTraP2, band interpolation and Boltzmann transport (8 atoms, 28 bands, 151 irreducible k-points): 16 s on 4 vCPUs (AMD EPYC).", "BoltzTraP2, band interpolation and search for valleys (8 atoms, 28 bands, 151 irreducible k-points): 13 s on 4 vCPUs (AMD EPYC).", "Together these used 10 vCPU-minutes."]}}